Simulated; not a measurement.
{"material": "amorphous Ga₀.₈Ba₀.₂O₁.₄ on InAs", "family": "amorphous insulators on silicon, germanium and other cubic channels", "design": {"channel": "InAs", "host": "Ga", "guest": "Ba", "share": 0.2, "nitrogen": 0}, "what": "one periodic stack of amorphous Ga₀.₈Ba₀.₂O₁.₄ and InAs(001), with two interfaces", "formula": "Ba14Ga56In48As40O110", "method": "A stack is periodic, with two abrupt interfaces on InAs(001), and has no native oxide, interlayer, hydrogen or fixed charge. Both of the channel's faces end in In. The insulator has just enough extra anions to take the electrons of the faces' cut bonds. The insulator was melted and quenched between the faces by the learned potential PET-MAD, with every mass set to 25 u, under restraints that keep the channel whole, its back bonds free of anions, the anions apart and the film unpolarised. Then r²SCAN relaxed it for up to about eight steps at one k-point, with the channel's inner planes held, and lined up the two sides by the potentials at their atoms. The insulator's edges are medians over 6 cells of the glass alone, which PET-MAD quenched and r²SCAN relaxed. They are from PBE0 with 1/ε∞ of exact exchange, in one snapshot of PET-MAD's zero-point and 300 K vibrations. The channel's edges are HSE06's at r²SCAN's lattice, with the valence edge raised as spin–orbit coupling raises r²SCAN's. The code is our DFT code, but for the channel's lattice and spin–orbit shift and the glass's ε∞, which are VASP's.", "check_against_measurements": {"summary": "This method failed its check, against internal photoemission from one group on 12 channels and photoemission from seven groups on silicon. Between channels, a change in the insulator's conduction edge over the channel's valence edge was 0.68 eV off (root mean square), where 0.5 was allowed and predicting no change gives 0.70. A change of insulator was 0.69 eV off for electrons, against 0.64, and 0.87 for holes, against 0.92. Without silica, both were about twice as far off as predicting no change. Against internal photoemission, the conduction edges of insulators other than silica lay 0.5 eV too low on silicon, on average, and 0.5 eV too high on germanium. Barriers for holes were 0.7 eV too high on average, and Al₂O₃'s and HfO₂'s on silicon 0.9 to 2.3 eV too high. Nine of the alloy channels weren't compared, SiGe among them. The channel's gap, which the barrier for electrons subtracts, is unchecked, as are the density, the permittivity and the bonds.", "properties": {}}, "caveats": ["The potential feels no long-range field, and it sets where the ions near the interface end up, and so the interface's dipole. Melting eight pairs again in r²SCAN moved their mean barriers by up to 0.7 eV, and the standard errors leave that out.", "A stack has a gap if r²SCAN gives it over 0.3 eV at its one k-point. The others are averaged in, and the mean is unsound if they are the majority.", "By our own rule, a cell is partly crystallised if its cations' strongest Bragg peak is over half a perfect crystal's. Glassy ones have 0.15 to 0.4 of it, and some lie between.", "The hybrid's gaps of these glasses can miss those of real films by about 2 eV either way. Silica's is 9.9 eV against a measured 8.9 (Afanas'ev and Stesmans, 2000)."], "this_stack": {"electron_barrier_ev": 1.396, "hole_barrier_ev": 3.65, "r2scan_gap_at_one_k_point_ev": 1.128}, "mean_of_all_stacks": {"electron_barrier_ev": 1.84, "hole_barrier_ev": 3.207, "percent_with_a_gap": 100.0}, "partly_crystallised": false, "strongest_bragg_peak_of_the_cations": 0.181, "mean_atom_of_the_channel_faces": {"bonds_to_insulator_anions": 2.438, "bonds_to_insulator_cations": 0.125, "bonds_along_the_face": 0.0, "share_with_under_four_bonds": 0.0}, "largest_force_left_ev_angstrom": 0.15, "quench_ps": 14.1, "structure_from_learned_potential": {"lattice_angstrom": [[12.219, 0.0, 0.0], [0.0, 12.219, 0.0], [0.0, 0.0, 35.234]], "sites_fractional": [["In", 0.9828, 0.0014, 0.4231], ["In", 0.2104, 0.1978, 0.4291], ["In", 0.013, 0.5234, 0.4365], ["In", 0.2458, 0.7665, 0.4251], ["In", 0.434, 0.0011, 0.4471], ["In", 0.7603, 0.3082, 0.444], ["In", 0.5409, 0.5449, 0.4435], ["In", 0.7611, 0.7648, 0.4275], ["As", 0.1185, 0.3729, 0.3924], ["As", 0.3749, 0.1237, 0.3884], ["As", 0.1203, 0.8857, 0.3816], ["As", 0.3862, 0.6302, 0.3945], ["As", 0.6189, 0.3896, 0.3945], ["As", 0.8566, 0.1488, 0.3941], ["As", 0.608, 0.8903, 0.398], ["As", 0.8805, 0.6272, 0.3866], ["In", 0.9959, 0.2519, 0.3475], ["In", 0.2551, 0.0041, 0.3432], ["In", 0.9997, 0.7491, 0.3439], ["In", 0.2521, 0.4987, 0.3499], ["In", 0.5053, 0.2564, 0.3476], ["In", 0.7427, 0.0022, 0.3506], ["In", 0.5058, 0.7565, 0.3488], ["In", 0.7507, 0.5006, 0.3471], ["As", 0.125, 0.125, 0.3034], ["As", 0.375, 0.375, 0.3034], ["As", 0.125, 0.625, 0.3034], ["As", 0.375, 0.875, 0.3034], ["As", 0.625, 0.125, 0.3034], ["As", 0.875, 0.375, 0.3034], ["As", 0.625, 0.625, 0.3034], ["As", 0.875, 0.875, 0.3034], ["In", 0.0, 0.0, 0.2601], ["In", 0.25, 0.25, 0.2601], ["In", 0.0, 0.5, 0.2601], ["In", 0.25, 0.75, 0.2601], ["In", 0.5, 0.0, 0.2601], ["In", 0.75, 0.25, 0.2601], ["In", 0.5, 0.5, 0.2601], ["In", 0.75, 0.75, 0.2601], ["As", 0.125, 0.375, 0.2167], ["As", 0.375, 0.125, 0.2167], ["As", 0.125, 0.875, 0.2167], ["As", 0.375, 0.625, 0.2167], ["As", 0.625, 0.375, 0.2167], ["As", 0.875, 0.125, 0.2167], ["As", 0.625, 0.875, 0.2167], ["As", 0.875, 0.625, 0.2167], ["In", 0.0, 0.25, 0.1734], ["In", 0.25, 0.0, 0.1734], ["In", 0.0, 0.75, 0.1734], ["In", 0.25, 0.5, 0.1734], ["In", 0.5, 0.25, 0.1734], ["In", 0.75, 0.0, 0.1734], ["In", 0.5, 0.75, 0.1734], ["In", 0.75, 0.5, 0.1734], ["As", 0.125, 0.125, 0.13], ["As", 0.375, 0.375, 0.13], ["As", 0.125, 0.625, 0.13], ["As", 0.375, 0.875, 0.13], ["As", 0.625, 0.125, 0.13], ["As", 0.875, 0.375, 0.13], ["As", 0.625, 0.625, 0.13], ["As", 0.875, 0.875, 0.13], ["In", 0.002, 0.9978, 0.0868], ["In", 0.2474, 0.2569, 0.0899], ["In", 0.002, 0.4982, 0.0882], ["In", 0.2522, 0.7527, 0.0841], ["In", 0.5092, 0.9889, 0.0867], ["In", 0.7425, 0.2575, 0.0869], ["In", 0.4949, 0.502, 0.0847], ["In", 0.7409, 0.7619, 0.0857], ["As", 0.1326, 0.3795, 0.045], ["As", 0.3663, 0.1199, 0.051], ["As", 0.129, 0.8874, 0.0399], ["As", 0.3771, 0.6325, 0.0389], ["As", 0.6034, 0.3586, 0.0414], ["As", 0.8833, 0.1375, 0.0457], ["As", 0.6426, 0.9, 0.0374], ["As", 0.8762, 0.6294, 0.0496], ["In", 0.023, 0.2407, 0.0014], ["In", 0.2383, 0.04, 0.9981], ["In", 0.9902, 0.7578, 0.0049], ["In", 0.2111, 0.5354, 0.0007], ["In", 0.4752, 0.2017, 0.9964], ["In", 0.7627, 0.0906, 0.9883], ["In", 0.5344, 0.7454, 0.0011], ["In", 0.7297, 0.5107, 0.0155], ["Ga", 0.2504, 0.7494, 0.6962], ["O", 0.0877, 0.8596, 0.5002], ["Ga", 0.9934, 0.4688, 0.7153], ["O", 0.0819, 0.4908, 0.4953], ["Ga", 0.4463, 0.3005, 0.8566], ["O", 0.4524, 0.1698, 0.8836], ["Ga", 0.5708, 0.5536, 0.5997], ["O", 0.6547, 0.4381, 0.4881], ["Ga", 0.5794, 0.1688, 0.5046], ["O", 0.3226, 0.9117, 0.8107], ["O", 0.9248, 0.2264, 0.6581], ["O", 0.5325, 0.0309, 0.4946], ["O", 0.0006, 0.6123, 0.7296], ["Ga", 0.2343, 0.3123, 0.5933], ["O", 0.7549, 0.5177, 0.8679], ["O", 0.4995, 0.4578, 0.5678], ["O", 0.1531, 0.8215, 0.6677], ["O", 0.5976, 0.6703, 0.8739], ["Ga", 0.9834, 0.2114, 0.7524], ["O", 0.1036, 0.245, 0.6118], ["O", 0.6662, 0.8548, 0.5288], ["O", 0.2463, 0.3278, 0.5413], ["Ba", 0.6788, 0.6929, 0.662], ["O", 0.1102, 0.6788, 0.4463], ["Ga", 0.4789, 0.5216, 0.7713], ["O", 0.2266, 0.4588, 0.6067], ["O", 0.3676, 0.4811, 0.8059], ["Ba", 0.6304, 0.3471, 0.9273], ["O", 0.8923, 0.3358, 0.8954], ["O", 0.5443, 0.0039, 0.723], ["O", 0.2794, 0.9788, 0.6161], ["Ga", 0.9842, 0.5785, 0.5217], ["O", 0.7134, 0.5106, 0.6112], ["Ga", 0.67, 0.7991, 0.8565], ["O", 0.1769, 0.7641, 0.7477], ["Ba", 0.2989, 0.5792, 0.5447], ["Ba", 0.8594, 0.9656, 0.6152], ["Ga", 0.9346, 0.3735, 0.6496], ["Ga", 0.3119, 0.2704, 0.7054], ["O", 0.4517, 0.6002, 0.7293], ["Ga", 0.1173, 0.8052, 0.5482], ["O", 0.8097, 0.0316, 0.9339], ["Ga", 0.328, 0.2462, 0.5044], ["O", 0.8978, 0.8234, 0.7566], ["O", 0.0761, 0.4363, 0.6722], ["O", 0.6329, 0.1206, 0.553], ["Ga", 0.9409, 0.0657, 0.832], ["Ba", 0.9748, 0.6685, 0.6215], ["O", 0.9175, 0.651, 0.4816], ["O", 0.7636, 0.6185, 0.7415], ["O", 0.032, 0.3685, 0.9625], ["O", 0.1719, 0.335, 0.8221], ["O", 0.9772, 0.6538, 0.8984], ["Ga", 0.8892, 0.9042, 0.9224], ["O", 0.8765, 0.1503, 0.5733], ["O", 0.16, 0.5427, 0.784], ["Ga", 0.7949, 0.4452, 0.575], ["Ga", 0.767, 0.1981, 0.5429], ["Ga", 0.0816, 0.1694, 0.6623], ["O", 0.8468, 0.2278, 0.9572], ["Ba", 0.7373, 0.3911, 0.7465], ["O", 0.4777, 0.28, 0.51], ["O", 0.5945, 0.5848, 0.7988], ["Ga", 0.8748, 0.706, 0.7243], ["O", 0.3552, 0.2291, 0.6022], ["O", 0.9797, 0.4723, 0.8359], ["O", 0.9265, 0.394, 0.5984], ["O", 0.2277, 0.3159, 0.4718], ["O", 0.6644, 0.2044, 0.6801], ["O", 0.569, 0.6979, 0.5899], ["O", 0.8639, 0.4385, 0.4576], ["O", 0.2764, 0.6113, 0.6761], ["O", 0.3651, 0.7423, 0.8832], ["Ba", 0.7236, 0.9916, 0.759], ["Ga", 0.2004, 0.9884, 0.4875], ["O", 0.2458, 0.1761, 0.6707], ["O", 0.8078, 0.7542, 0.5988], ["O", 0.6185, 0.1795, 0.7895], ["Ga", 0.2152, 0.478, 0.6571], ["O", 0.7976, 0.0743, 0.8214], ["O", 0.609, 0.7973, 0.7419], ["O", 0.7497, 0.7717, 0.8122], ["Ga", 0.9011, 0.8143, 0.8086], ["O", 0.5281, 0.389, 0.7555], ["O", 0.517, 0.7904, 0.9443], ["O", 0.5635, 0.3922, 0.8544], ["Ba", 0.0181, 0.9436, 0.7135], ["O", 0.067, 0.1552, 0.7148], ["O", 0.5454, 0.8792, 0.8466], ["O", 0.976, 0.921, 0.8316], ["O", 0.3027, 0.8956, 0.4617], ["Ga", 0.7199, 0.2012, 0.8283], ["O", 0.2393, 0.3073, 0.7476], ["Ga", 0.8458, 0.4098, 0.853], ["O", 0.4769, 0.0759, 0.6463], ["O", 0.3327, 0.4041, 0.6801], ["Ga", 0.4174, 0.5356, 0.6851], ["Ga", 0.6833, 0.7851, 0.5738], ["O", 0.3341, 0.3617, 0.8845], ["O", 0.8261, 0.0138, 0.6884], ["O", 0.7959, 0.3259, 0.8148], ["O", 0.6853, 0.6381, 0.4597], ["O", 0.4436, 0.2049, 0.7212], ["O", 0.7861, 0.4622, 0.9612], ["Ga", 0.8425, 0.1699, 0.9067], ["O", 0.4412, 0.5217, 0.4911], ["Ga", 0.0844, 0.0755, 0.9178], ["O", 0.0102, 0.2818, 0.5285], ["O", 0.3951, 0.2511, 0.8081], ["O", 0.8867, 0.8114, 0.9632], ["Ga", 0.5886, 0.9712, 0.5441], ["Ba", 0.7777, 0.6564, 0.929], ["O", 0.0712, 0.6578, 0.5526], ["O", 0.2656, 0.7894, 0.5592], ["Ga", 0.5312, 0.4292, 0.5178], ["Ba", 0.1627, 0.7354, 0.9193], ["Ga", 0.331, 0.1125, 0.6327], ["Ga", 0.1442, 0.9211, 0.628], ["Ga", 0.023, 0.6117, 0.8538], ["Ga", 0.2923, 0.3554, 0.7916], ["O", 0.4863, 0.5345, 0.9215], ["O", 0.5083, 0.8346, 0.6614], ["O", 0.997, 0.3733, 0.7563], ["Ga", 0.4814, 0.683, 0.9108], ["O", 0.723, 0.2033, 0.4908], ["Ba", 0.2246, 0.1063, 0.8227], ["Ga", 0.8118, 0.1597, 0.6889], ["Ga", 0.4097, 0.8165, 0.8412], ["O", 0.8788, 0.7577, 0.6774], ["O", 0.1148, 0.6628, 0.9838], ["O", 0.0554, 0.8584, 0.5924], ["O", 0.1111, 0.0724, 0.4553], ["Ba", 0.5646, 0.2851, 0.612], ["O", 0.52, 0.5266, 0.6491], ["O", 0.7102, 0.192, 0.8816], ["Ba", 0.1254, 0.3816, 0.8961], ["Ga", 0.6714, 0.6956, 0.7725], ["O", 0.1756, 0.5914, 0.8603], ["Ga", 0.6166, 0.533, 0.8495], ["O", 0.6472, 0.63, 0.9884], ["O", 0.6519, 0.9281, 0.6011], ["Ga", 0.3728, 0.4408, 0.9281], ["O", 0.7679, 0.8507, 0.8912], ["O", 0.0415, 0.9323, 0.9183], ["O", 0.107, 0.1194, 0.9692], ["Ga", 0.5185, 0.9357, 0.6236], ["Ga", 0.3138, 0.9308, 0.5645], ["O", 0.9026, 0.861, 0.4459], ["Ga", 0.0832, 0.6642, 0.7686], ["O", 0.0007, 0.6965, 0.8107], ["Ga", 0.7764, 0.5378, 0.4846], ["Ga", 0.503, 0.2477, 0.7691], ["Ga", 0.0059, 0.7707, 0.4676], ["O", 0.3193, 0.1179, 0.4775], ["Ga", 0.9855, 0.2532, 0.5775], ["Ga", 0.3051, 0.8129, 0.7723], ["O", 0.8674, 0.4502, 0.6873], ["Ga", 0.5434, 0.1206, 0.6922], ["O", 0.3643, 0.0827, 0.9589], ["O", 0.3583, 0.8297, 0.7235], ["O", 0.4078, 0.303, 0.9521], ["O", 0.2196, 0.0126, 0.5379], ["Ga", 0.2698, 0.5884, 0.8213], ["Ga", 0.8928, 0.3724, 0.9469], ["Ba", 0.5813, 0.0052, 0.9118], ["O", 0.0566, 0.0289, 0.6466], ["O", 0.8438, 0.5291, 0.535], ["O", 0.2483, 0.5028, 0.9447], ["O", 0.0259, 0.14, 0.7963], ["O", 0.7147, 0.3269, 0.5617], ["Ga", 0.3429, 0.1846, 0.92], ["O", 0.9729, 0.1254, 0.8821], ["O", 0.3572, 0.703, 0.8044], ["Ga", 0.5046, 0.8639, 0.712], ["O", 0.839, 0.2044, 0.7385], ["Ga", 0.1221, 0.3508, 0.5073], ["Ga", 0.0718, 0.4201, 0.7985], ["O", 0.4588, 0.9539, 0.5738], ["O", 0.6134, 0.1475, 0.9685], ["O", 0.2066, 0.1473, 0.8971]]}, "structure_after_r2scan": {"lattice_angstrom": [[12.219, 0.0, 0.0], [0.0, 12.219, 0.0], [0.0, 0.0, 35.234]], "sites_fractional": [["In", 0.9856, 0.9963, 0.4248], ["In", 0.2101, 0.1937, 0.4269], ["In", 0.0156, 0.5164, 0.4354], ["In", 0.2446, 0.7621, 0.4248], ["In", 0.4415, 0.9897, 0.446], ["In", 0.7607, 0.3045, 0.4449], ["In", 0.5431, 0.5406, 0.4415], ["In", 0.7619, 0.76, 0.4285], ["As", 0.1197, 0.369, 0.3914], ["As", 0.3789, 0.12, 0.3892], ["As", 0.1205, 0.8832, 0.3818], ["As", 0.3864, 0.6279, 0.3942], ["As", 0.621, 0.3844, 0.3939], ["As", 0.8587, 0.144, 0.3954], ["As", 0.6104, 0.8865, 0.3982], ["As", 0.8802, 0.624, 0.3868], ["In", 0.9936, 0.2488, 0.3475], ["In", 0.2553, 0.0039, 0.3438], ["In", 0.9979, 0.7476, 0.3442], ["In", 0.2523, 0.4982, 0.3498], ["In", 0.5039, 0.2549, 0.3477], ["In", 0.7444, 0.0019, 0.3507], ["In", 0.5051, 0.7556, 0.3487], ["In", 0.7498, 0.499, 0.3472], ["As", 0.125, 0.125, 0.3034], ["As", 0.375, 0.375, 0.3034], ["As", 0.125, 0.625, 0.3034], ["As", 0.375, 0.875, 0.3034], ["As", 0.625, 0.125, 0.3034], ["As", 0.875, 0.375, 0.3034], ["As", 0.625, 0.625, 0.3034], ["As", 0.875, 0.875, 0.3034], ["In", 0.0, 0.0, 0.2601], ["In", 0.25, 0.25, 0.2601], ["In", 0.0, 0.5, 0.2601], ["In", 0.25, 0.75, 0.2601], ["In", 0.5, 0.0, 0.2601], ["In", 0.75, 0.25, 0.2601], ["In", 0.5, 0.5, 0.2601], ["In", 0.75, 0.75, 0.2601], ["As", 0.125, 0.375, 0.2167], ["As", 0.375, 0.125, 0.2167], ["As", 0.125, 0.875, 0.2167], ["As", 0.375, 0.625, 0.2167], ["As", 0.625, 0.375, 0.2167], ["As", 0.875, 0.125, 0.2167], ["As", 0.625, 0.875, 0.2167], ["As", 0.875, 0.625, 0.2167], ["In", 0.0, 0.25, 0.1734], ["In", 0.25, 0.0, 0.1734], ["In", 0.0, 0.75, 0.1734], ["In", 0.25, 0.5, 0.1734], ["In", 0.5, 0.25, 0.1734], ["In", 0.75, 0.0, 0.1734], ["In", 0.5, 0.75, 0.1734], ["In", 0.75, 0.5, 0.1734], ["As", 0.125, 0.125, 0.13], ["As", 0.375, 0.375, 0.13], ["As", 0.125, 0.625, 0.13], ["As", 0.375, 0.875, 0.13], ["As", 0.625, 0.125, 0.13], ["As", 0.875, 0.375, 0.13], ["As", 0.625, 0.625, 0.13], ["As", 0.875, 0.875, 0.13], ["In", 0.0008, 0.9986, 0.0865], ["In", 0.2488, 0.2555, 0.0897], ["In", 0.0014, 0.4979, 0.088], ["In", 0.2526, 0.7512, 0.0843], ["In", 0.5095, 0.9893, 0.0861], ["In", 0.7429, 0.2564, 0.0864], ["In", 0.4939, 0.5017, 0.0846], ["In", 0.7434, 0.7597, 0.0852], ["As", 0.1359, 0.3811, 0.0449], ["As", 0.3594, 0.1127, 0.0502], ["As", 0.125, 0.8816, 0.0398], ["As", 0.3789, 0.6336, 0.0381], ["As", 0.5981, 0.354, 0.0412], ["As", 0.8811, 0.1357, 0.0443], ["As", 0.6445, 0.8997, 0.0365], ["As", 0.8714, 0.6217, 0.0479], ["In", 0.0298, 0.2377, 0.0034], ["In", 0.2336, 0.0284, 0.9971], ["In", 0.989, 0.7487, 0.0044], ["In", 0.2153, 0.5343, 0.9998], ["In", 0.4696, 0.1963, 0.9963], ["In", 0.7559, 0.0828, 0.9878], ["In", 0.5378, 0.7443, 0.9994], ["In", 0.7229, 0.5052, 0.0132], ["Ga", 0.2533, 0.7365, 0.6957], ["O", 0.091, 0.8476, 0.4992], ["Ga", 0.9974, 0.4583, 0.714], ["O", 0.0884, 0.4823, 0.4946], ["Ga", 0.4438, 0.2937, 0.856], ["O", 0.4432, 0.1612, 0.8822], ["Ga", 0.5752, 0.5407, 0.5974], ["O", 0.6654, 0.4258, 0.4876], ["Ga", 0.586, 0.1552, 0.5039], ["O", 0.3233, 0.8995, 0.8103], ["O", 0.9303, 0.2142, 0.6564], ["O", 0.5413, 0.0168, 0.4936], ["O", 0.0031, 0.6015, 0.7285], ["Ga", 0.2408, 0.3003, 0.5922], ["O", 0.7603, 0.5131, 0.8621], ["O", 0.5062, 0.4447, 0.5654], ["O", 0.1568, 0.8073, 0.6666], ["O", 0.6, 0.659, 0.8738], ["Ga", 0.9893, 0.2011, 0.7514], ["O", 0.11, 0.233, 0.6107], ["O", 0.6767, 0.8423, 0.5272], ["O", 0.2542, 0.3185, 0.5404], ["Ba", 0.685, 0.6788, 0.6597], ["O", 0.1084, 0.6715, 0.4438], ["Ga", 0.4826, 0.5105, 0.7698], ["O", 0.2321, 0.4465, 0.6056], ["O", 0.369, 0.4703, 0.8029], ["Ba", 0.627, 0.3326, 0.927], ["O", 0.8869, 0.3269, 0.8943], ["O", 0.5477, 0.9907, 0.7212], ["O", 0.2878, 0.9638, 0.6157], ["Ga", 0.9897, 0.5682, 0.5214], ["O", 0.7162, 0.4952, 0.6103], ["Ga", 0.6715, 0.788, 0.8557], ["O", 0.1787, 0.753, 0.7468], ["Ba", 0.3056, 0.5671, 0.5426], ["Ba", 0.868, 0.9521, 0.6138], ["Ga", 0.9399, 0.3616, 0.6485], ["Ga", 0.3175, 0.2573, 0.704], ["O", 0.4605, 0.5871, 0.727], ["Ga", 0.1245, 0.7957, 0.5467], ["O", 0.8013, 0.0191, 0.9331], ["Ga", 0.3349, 0.2363, 0.5035], ["O", 0.9003, 0.8118, 0.7556], ["O", 0.0799, 0.4262, 0.6707], ["O", 0.6395, 0.1071, 0.5523], ["Ga", 0.9427, 0.0563, 0.831], ["Ba", 0.9857, 0.6582, 0.621], ["O", 0.9196, 0.6421, 0.482], ["O", 0.7663, 0.6066, 0.7406], ["O", 0.0253, 0.3554, 0.9615], ["O", 0.1749, 0.3233, 0.8206], ["O", 0.982, 0.6355, 0.8978], ["Ga", 0.8856, 0.8951, 0.9223], ["O", 0.8846, 0.1375, 0.5718], ["O", 0.1618, 0.5315, 0.7824], ["Ga", 0.8005, 0.433, 0.5741], ["Ga", 0.7737, 0.1849, 0.542], ["Ga", 0.0879, 0.1575, 0.6611], ["O", 0.8298, 0.218, 0.9544], ["Ba", 0.7433, 0.3791, 0.7463], ["O", 0.4854, 0.268, 0.5079], ["O", 0.5944, 0.5764, 0.798], ["Ga", 0.8768, 0.695, 0.7233], ["O", 0.3607, 0.2153, 0.6007], ["O", 0.9815, 0.4592, 0.8342], ["O", 0.9325, 0.3822, 0.5974], ["O", 0.235, 0.305, 0.4708], ["O", 0.6715, 0.1893, 0.6783], ["O", 0.5778, 0.6846, 0.5872], ["O", 0.8684, 0.433, 0.4561], ["O", 0.2797, 0.599, 0.6753], ["O", 0.3663, 0.7273, 0.882], ["Ba", 0.7281, 0.979, 0.757], ["Ga", 0.2123, 0.9874, 0.4871], ["O", 0.2524, 0.1626, 0.6694], ["O", 0.8162, 0.7393, 0.5973], ["O", 0.6216, 0.1654, 0.787], ["Ga", 0.2198, 0.4654, 0.6561], ["O", 0.7997, 0.0606, 0.8196], ["O", 0.6129, 0.7855, 0.7408], ["O", 0.7511, 0.7619, 0.811], ["Ga", 0.9025, 0.8043, 0.8079], ["O", 0.5345, 0.3777, 0.755], ["O", 0.5137, 0.7856, 0.9423], ["O", 0.5641, 0.3831, 0.8539], ["Ba", 0.0232, 0.9318, 0.713], ["O", 0.072, 0.1446, 0.7134], ["O", 0.5461, 0.8662, 0.8457], ["O", 0.983, 0.913, 0.8273], ["O", 0.3078, 0.8878, 0.461], ["Ga", 0.72, 0.1866, 0.8266], ["O", 0.2444, 0.2934, 0.746], ["Ga", 0.8463, 0.3979, 0.8511], ["O", 0.4847, 0.064, 0.6444], ["O", 0.3372, 0.3915, 0.6788], ["Ga", 0.4212, 0.5234, 0.6834], ["Ga", 0.6928, 0.7715, 0.572], ["O", 0.3324, 0.363, 0.8813], ["O", 0.834, 0.0016, 0.6871], ["O", 0.7987, 0.31, 0.8136], ["O", 0.6876, 0.6301, 0.4597], ["O", 0.4512, 0.1954, 0.7191], ["O", 0.78, 0.4502, 0.9598], ["Ga", 0.834, 0.1562, 0.9054], ["O", 0.448, 0.5088, 0.4892], ["Ga", 0.0785, 0.069, 0.918], ["O", 0.019, 0.2725, 0.5276], ["O", 0.3986, 0.2407, 0.807], ["O", 0.8864, 0.7995, 0.9618], ["Ga", 0.5969, 0.9575, 0.5428], ["Ba", 0.7847, 0.6422, 0.9269], ["O", 0.0776, 0.6474, 0.5519], ["O", 0.2725, 0.775, 0.5583], ["Ga", 0.5389, 0.4166, 0.5154], ["Ba", 0.163, 0.7282, 0.9178], ["Ga", 0.3382, 0.0988, 0.6315], ["Ga", 0.1512, 0.9085, 0.6272], ["Ga", 0.0242, 0.5984, 0.8523], ["Ga", 0.2949, 0.3431, 0.7901], ["O", 0.4859, 0.5245, 0.9222], ["O", 0.5143, 0.8218, 0.66], ["O", 0.0015, 0.3623, 0.7548], ["Ga", 0.4833, 0.6719, 0.9106], ["O", 0.7293, 0.191, 0.4901], ["Ba", 0.2279, 0.0956, 0.8238], ["Ga", 0.8189, 0.1475, 0.6875], ["Ga", 0.4109, 0.8024, 0.8404], ["O", 0.8829, 0.746, 0.6764], ["O", 0.1154, 0.658, 0.9822], ["O", 0.063, 0.8465, 0.5916], ["O", 0.1175, 0.0671, 0.4553], ["Ba", 0.5703, 0.2729, 0.6105], ["O", 0.5197, 0.5175, 0.6462], ["O", 0.7038, 0.1776, 0.8793], ["Ba", 0.1222, 0.3733, 0.896], ["Ga", 0.6744, 0.6841, 0.7716], ["O", 0.1768, 0.5818, 0.8583], ["Ga", 0.6179, 0.523, 0.8483], ["O", 0.646, 0.6264, 0.9848], ["O", 0.66, 0.9131, 0.5999], ["Ga", 0.3696, 0.433, 0.9265], ["O", 0.7758, 0.8367, 0.8884], ["O", 0.0372, 0.9252, 0.9172], ["O", 0.1022, 0.1122, 0.969], ["Ga", 0.5263, 0.9228, 0.6222], ["Ga", 0.3214, 0.9158, 0.5639], ["O", 0.9041, 0.8546, 0.4462], ["Ga", 0.0843, 0.6536, 0.768], ["O", 0.0009, 0.6854, 0.8099], ["Ga", 0.7824, 0.5317, 0.4841], ["Ga", 0.5061, 0.2366, 0.768], ["Ga", 0.0066, 0.7622, 0.4674], ["O", 0.3269, 0.1038, 0.4798], ["Ga", 0.9916, 0.2422, 0.5763], ["Ga", 0.3072, 0.8018, 0.7715], ["O", 0.8715, 0.4379, 0.6861], ["Ga", 0.5497, 0.108, 0.6908], ["O", 0.3582, 0.067, 0.9572], ["O", 0.3619, 0.8162, 0.7226], ["O", 0.3992, 0.2919, 0.9502], ["O", 0.221, 0.9939, 0.5385], ["Ga", 0.2726, 0.576, 0.82], ["Ga", 0.8861, 0.3577, 0.9463], ["Ba", 0.5716, 0.9939, 0.9119], ["O", 0.0642, 0.0165, 0.6458], ["O", 0.8496, 0.5177, 0.5346], ["O", 0.2457, 0.4951, 0.9437], ["O", 0.0294, 0.1309, 0.7956], ["O", 0.7222, 0.3131, 0.5611], ["Ga", 0.3375, 0.1718, 0.92], ["O", 0.9669, 0.1153, 0.8816], ["O", 0.3602, 0.6908, 0.8029], ["Ga", 0.5084, 0.8501, 0.7108], ["O", 0.8452, 0.1926, 0.7369], ["Ga", 0.1301, 0.3429, 0.5063], ["Ga", 0.0749, 0.4087, 0.7974], ["O", 0.4666, 0.9399, 0.5724], ["O", 0.6049, 0.139, 0.9676], ["O", 0.2007, 0.1407, 0.8969]]}, "definitions": "The barrier for holes is the channel's valence edge less the insulator's, and that for electrons is the insulator's conduction edge less the channel's. By our own rule, the glass's valence edge passes over one filled level for every 20 anions, which in oxides usually puts it 0.2 to 0.7 eV under the highest, and with nitrogen can put it further. Its conduction edge passes over up to as many empty levels that are spread over fewer than ten atoms.", "run_times": ["r²SCAN and HSE06 on the channel's crystal in our DFT code (8 atoms): 52 s on 16 vCPUs (AMD EPYC).", "melt, quench and vibrations of the glass with PET-MAD, 6 runs (120 atoms): 3,152 to 3,788 s each on 4 vCPUs (AMD EPYC).", "r²SCAN relaxation of the glass in our DFT code, 6 runs (120 atoms): 149 to 359 s each on 16 vCPUs (AMD EPYC, Intel Xeon).", "levels of the glass in our DFT code, once with HSE06 and twice with dielectric-dependent PBE0, 6 runs (120 atoms): 638 to 906 s each on 16 vCPUs (AMD EPYC, Intel Xeon).", "melt and quench of the insulator on the channel with PET-MAD, 10 runs (268 atoms): 581 to 1,419 s each on 16 vCPUs (AMD EPYC, Intel Xeon).", "r²SCAN relaxation of the stack in our DFT code, 10 runs (268 atoms): 473 to 859 s each on 16 vCPUs (Intel Xeon)."]}